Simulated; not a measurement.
{"property": "cleavage", "host": "NbC", "host_structure": "rock-salt", "plane": "(1 0 0)", "series": ["The cleavage of rock-salt NbC", "The cleavage of rock-salt crystals on (1 0 0)"], "definition": "The work of separation is the energy to part the crystal at a cut, per unit area, and so is the sum of the two new faces' energies. The rigid one moves the two sides apart with no atom relaxed, and the traction is its slope with the opening. The cut is the one with the lowest relaxed work that was found in the plane's own cell, and the lowest work also counts any wider cell that was searched. Griffith's toughness is the stress intensity at which a sharp mode-I crack on this plane releases the lowest work, by anisotropic elasticity in plane strain. It is given as a range over the directions of the crack's front. It leaves out lattice trapping and plastic flow, so a ductile metal's real toughness is far higher. The z axis is the plane's normal, so a slab's upper face is (1 0 0).", "method": "r²SCAN in VASP 6.6.1 (a patched build), on 14 atoms that are 15.7 Å thick, in a cell of 3.17 × 3.17 Å, with about 12.5 Å of vacuum once they're apart. The learned potential PET-MAD ranked 2 cuts of the plane's own cell, and searched the lowest for other forms, in 34 relaxations from shakes and bursts of heat. It searched 2 doubled cells and the 2×2 one likewise, for reconstructions and stepped cuts, in 409 more. r²SCAN then relaxed the starts that are listed, and every value and structure here is DFT's. No atom was added or removed, and a reconstruction of a longer period would be missed. Proposed forms in which a layer peels off were left out, since in a metastable crystal they begin another phase. So were clean faces on which the search's heat or hard shakes had put an atom on another element's site, or sunk one metal below another, which takes diffusion. The slab's middle, with 2 of its atoms, was held as in the crystal. The rest was relaxed on 81 k-points, and the energy is on 225 k-points, with Methfessel–Paxton smearing of 0.2 eV and, where its faces differ, a dipole correction. A relaxation had that only if the slab has a gap and its two vacuum levels differ by over 1 eV. The closed cell has the same points in the plane, and its cut was opened by lengthening its third vector, with fewer points along that as it opens, which can move the curve's tail by up to 3% of the work. All values are from plane waves to 600 eV and the PAW datasets Nb_sv_GW and C_GW_new. Stresses were corrected for the basis's Pulay stress. Moments, parallel on each face, were tried on any d elements among the atoms that lose bonds, and then also on any C or N that loses about three or more. A magnetic state is given if it's over 4 meV lower, so where moments are just setting in, a traction can be too high by a few per cent of the peak. PBEsol, RPBE and r²SCAN+rVV10 repeated the key energies, and the traction at r²SCAN's peak, as single points on its structures, strained to their own lattices, but for r²SCAN+rVV10, which is on r²SCAN's. The other functionals had the starting moments of r²SCAN's magnetic states, and tried no others. Bader's charges are from critic2. Neighbours are listed out to 2.73 Å, or to 1.22 times the nearest one's distance if that is more, and gaps are those on the k-mesh. There is no spin–orbit coupling, zero-point motion or temperature.", "known_errors": "The main method missed its check against published measurements, most of them taken from abstracts or at second hand: Griffith's toughness was off by 64% (1.3 MPa√m) at the median of 12 measured planes of metallic crystals, and too low in 9, as plastic flow adds to the real one, and the order was right in 60% of the pairs whose measurements differ by over 30%. The plane of lowest toughness was one that is seen to cleave most readily in 36 of 47 crystals. In a sample of planes, a finer k-mesh or a thicker slab moved the work by under 1%, but by 3% where a face reconstructs deeply. Single points in a second code, our DFT code, on the same structures gave most works within 2%, and all within about 4%. With dispersion a slab still attracts its images: twice the vacuum raised such functionals' works by up to 0.013 J/m², which is 3% of a layered crystal's. A harder search of the wider cells was then added wherever a wider form competes, except in metallic elements, but such a plane may have a still lower one. The traction is that of the cut of the lowest rigid work, and on the learned potential another cut's peak is over 10% lower in 4% of planes.", "rigid_work_of_separation_J_per_m2": {"r2SCAN": 3.86, "PBEsol": 4.15, "RPBE": 3.22, "r2SCAN+rVV10": 4.51}, "relaxed_work_of_separation_J_per_m2": {"r2SCAN": 3.05, "PBEsol": 3.38, "RPBE": 2.43, "r2SCAN+rVV10": 3.68}, "agreement_on_the_lowest_work": "The methods span 1.25 J/m², or 40% of their mean size.", "peak_traction_GPa": {"r2SCAN": 32.2, "PBEsol": 35.4, "RPBE": 29.7, "r2SCAN+rVV10": 33.9}, "agreement_on_the_traction": "The methods span 5.7 GPa, or 17% of their mean size.", "opening_at_the_peak_r2SCAN_ang": 0.4, "Griffith_toughness_r2SCAN_MPa_sqrt_m": [1.31, 1.32], "stiffness_along_the_normal_r2SCAN_GPa": 677, "cut": {"bonds_broken_in_the_cell": "2 Nb–C of 2.24 Å", "outermost_atoms": "1 Nb + 1 C on both faces", "gap_between_its_atomic_planes_ang": 2.24, "bonds_broken_per_nm2": 19.9, "rigid_work_per_broken_bond_r2SCAN_eV": 1.21}, "perfect_crystal_r2SCAN": {"space_group": "Fm-3m (225)", "conventional_cell_to_which_the_indices_refer": {"a_ang": 4.482}, "atoms": [{"element": "Nb", "neighbours_ang": "6 C at 2.241", "bader_charge_e": 1.82}, {"element": "C", "neighbours_ang": "6 Nb at 2.241", "bader_charge_e": -1.82}]}, "rigid_opening_r2SCAN": {"columns": ["opening_ang", "energy_J_per_m2", "traction_GPa"], "rows": ["0 | 0.0 | 0.11", "0.15 | 0.186 | 22.2", "0.3 | 0.598 | 31.1", "0.4 | 0.916 | 32.2", "0.45 | 1.076 | 32.0", "0.6 | 1.542 | 29.7", "0.8 | 2.084 | 24.2", "1.05 | 2.599 | 17.2", "1.4 | 3.067 | 10.4", "1.9 | 3.438 | 5.12", "2.6 | 3.677 | 2.2", "3.6 | 3.81 | 0.71", "apart | 3.865 | –"]}, "starts_on_the_coarser_mesh_r2SCAN": [{"start": "the rigid cut", "work_J_per_m2": 3.05, "ended": "as the one given"}, {"start": "a shake of the best", "work_J_per_m2": 3.05}], "relaxed_slab_r2SCAN": {"work_function_eV": 3.64, "outermost_atoms_of_either_face": [{"element": "C", "depth_ang": 0.0, "moved_outwards_ang": 0.01, "moved_sideways_ang": 0.0, "neighbours_ang": "4 Nb at 2.248, 1 Nb at 2.334", "bader_charge_e": -1.71}, {"element": "Nb", "depth_ang": 0.18, "moved_outwards_ang": -0.17, "moved_sideways_ang": 0.0, "neighbours_ang": "1 C at 2.053, 4 C at 2.248", "bader_charge_e": 1.81}, {"element": "C", "depth_ang": 2.23, "moved_outwards_ang": 0.02, "moved_sideways_ang": 0.0, "neighbours_ang": "1 Nb at 2.053, 5 Nb at 2.244", "bader_charge_e": -1.82}, {"element": "Nb", "depth_ang": 2.33, "moved_outwards_ang": -0.08, "moved_sideways_ang": 0.0, "neighbours_ang": "1 C at 2.193, 4 C at 2.243, 1 C at 2.334", "bader_charge_e": 1.74}], "structure": {"cell_ang": [[3.169, 0.0, 0.0], [0.0, 3.169, 0.0], [0.0, 0.0, 25.9]], "atoms_ang": ["Nb 3.169 3.169 6.415", "C -1.585 1.585 6.238", "Nb 4.754 4.754 8.572", "C 0.000 3.169 8.468", "Nb 6.339 6.339 10.714", "C 1.585 4.754 10.765", "Nb 7.923 7.923 12.973", "C 3.169 6.339 12.973", "Nb 9.508 9.508 15.233", "C 4.754 7.923 15.181", "Nb 11.093 11.093 17.374", "C 6.339 9.508 17.479", "Nb 12.677 12.677 19.531", "C 7.923 11.093 19.709"]}}, "run_times": ["r²SCAN relaxation of the crystal, in VASP (2 atoms): 243 s on 16 vCPUs (AMD EPYC).", "a search of cuts and their faces on the learned potential PET-MAD (14 atoms): 111 s on 16 vCPUs (AMD EPYC).", "r²SCAN relaxation of a slab, in VASP (14 atoms): 693 s on 16 vCPUs (AMD EPYC).", "r²SCAN trial of moments, in VASP (14 atoms): 701 s on 16 vCPUs (AMD EPYC).", "r²SCAN relaxation of a slab, from a shake, in VASP (14 atoms): 965 s on 16 vCPUs (AMD EPYC).", "r²SCAN single point of the closed cell, in VASP (14 atoms): 190 s on 16 vCPUs (Intel Xeon).", "r²SCAN single point of a slab, in VASP, 2 runs (14 atoms): 357 to 899 s each on 16 vCPUs (AMD EPYC).", "r²SCAN single point of a partly opened cut, in VASP, 11 runs (14 atoms): 238 to 406 s each on 16 vCPUs (AMD EPYC, Intel Xeon).", "PBEsol relaxation of the crystal, in VASP (2 atoms): 25 s on 16 vCPUs (AMD EPYC).", "PBEsol single point of the closed cell, in VASP (14 atoms): 157 s on 16 vCPUs (AMD EPYC).", "PBEsol single point of a slab, in VASP, 2 runs (14 atoms): 144 to 164 s each on 16 vCPUs (AMD EPYC, Intel Xeon).", "PBEsol single point of a partly opened cut, in VASP (14 atoms): 207 s on 16 vCPUs (Intel Xeon).", "RPBE relaxation of the crystal, in VASP (2 atoms): 37 s on 16 vCPUs (AMD EPYC).", "RPBE single point of the closed cell, in VASP (14 atoms): 147 s on 16 vCPUs (Intel Xeon).", "RPBE single point of a slab, in VASP, 2 runs (14 atoms): 139 to 217 s each on 16 vCPUs (AMD EPYC, Intel Xeon).", "RPBE single point of a partly opened cut, in VASP (14 atoms): 215 s on 16 vCPUs (AMD EPYC).", "r²SCAN+rVV10 single point of the closed cell, in VASP (14 atoms): 215 s on 16 vCPUs (AMD EPYC).", "r²SCAN+rVV10 single point of a slab, in VASP, 2 runs (14 atoms): 273 to 333 s each on 16 vCPUs (AMD EPYC).", "r²SCAN+rVV10 single point of a partly opened cut, in VASP (14 atoms): 411 s on 16 vCPUs (AMD EPYC).", "a search of faces in a wider cell on the learned potential PET-MAD, 3 runs (28 to 56 atoms): 206 to 1,124 s each on 16 vCPUs (AMD EPYC).", "r²SCAN phonons and stiffness of the unstrained crystal, in VASP (32 atoms): 1,512 s on 32 vCPUs (AMD EPYC)."]}